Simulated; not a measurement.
{"formula": "Ra2PmRuO6", "space_group": "Fm-3m", "property": "refractive index and optical absorption", "method": {"name": "r²SCAN by independent particles, moved to HSE06's gap, without excitons, local fields, phonons or spin–orbit coupling", "program": "our DFT code", "known_error": "We have no test on magnets or with 4f electrons held in the core, and in our tests on 54 other crystals with direct gaps over 1.2 eV, it missed the refractive index measured below the gap by 3% on average."}, "notes": ["Spin–orbit coupling, which is left out, may change the gap and this spectrum.", "Spin–orbit coupling, which is left out, may lower the onsets.", "The onsets share the error of HSE06's gap. In our one test on a magnet of a 4d or 5d metal HSE06's gap was about 2 eV wider than the measured one, and in 44 magnetic insulators of 3d metals it missed by 0.7 eV on average.", "The remaining notes are on the crystal's structure and ground state.", "Nearly all the compounds of Ra from which the hull is built are copies of like elements' compounds, so a missing competing phase is likelier than usual.", "Pm is calculated as trivalent, with its 4f electrons held in the core, so their moment and levels are left out. Its PAW file is pslibrary's, regenerated with an added f projector that was set by agreement with VASP.", "The ground state's values with spin–orbit coupling are our DFT code's without it, plus the changes that VASP finds in r²SCAN, since our DFT code can't add it with our PAW files that hold 4f electrons in the core.", "The magnetic orders were compared without spin–orbit coupling, which is strong on Ru, and can change which is lowest.", "r²SCAN can choose the wrong magnetic order, or give one to a crystal that really has none."], "caution": "Some of these results are doubtful; see the notes after them.", "structure": {"cell": {"a": 8.557}, "sites": [["Ra", "8c", 0.25, 0.25, 0.25], ["Pm", "4a", 0, 0, 0], ["Ru", "4b", 0.5, 0.5, 0.5], ["O", "24e", 0.2704, 0, 0]], "relaxed_in": "r²SCAN", "starting_structure": "a calculated one, made by putting other elements into a structure from the Materials Project or the Crystallography Open Database, with its cell estimated from like compounds, by learned potentials and a fit to DFT's volumes"}, "values": {"refractive_index_at_long_wavelengths": 2.27, "electronic_permittivity": 5.14, "refractive_index_at_589_nm": 2.41, "abbe_number": null, "onset_of_direct_absorption_at_1_per_μm_eV": 2.88, "onset_above_band_gap_eV": 0.61, "onset_of_direct_absorption_at_10_per_μm_eV": 2.99, "direct_absorption_at_589_nm_per_μm": 0, "efficiency_of_an_ideal_solar_cell_0.5_μm_thick_by_direct_absorption_percent": 6.7}, "ground_state": {"method": "r²SCAN", "program": "our DFT code", "energy_above_hull_meV_per_atom": 0, "magnetic_order_without_4f_moments": "antiferromagnetic"}, "notes_on_the_results": {"notes": ["Every transition is moved up by 1.23 eV, which makes the least direct gap 2.36 eV, as in HSE06. The band gap in HSE06 is 2.27 eV, and without phonons nothing is absorbed between the two.", "The transition across r²SCAN's least direct gap is weak: its Kane energy 2|p|²/m is 0.03 eV, as a mean over polarisations. That is summed over the 2 transitions within about 0.03 eV of the lowest. The first transition at that point whose mean Kane energy is 1 eV or more lies 2.37 eV higher.", "Direct absorption that is under 1 per μm, but can still matter in a thick piece, begins at the least direct gap of 2.36 eV.", "The polarisations' onsets lie close together: their spread, from where one reaches 1 per μm to where all do, is 0.04 eV.", "Up to 9 eV, the mean ε₂, smoothed by 0.1 eV, has peaks of 4.4 at 3.1 eV, 6.0 at 4.4 eV, 6.2 at 7.8 eV and 6.4 at 8.4 eV.", "The mean index rises by 0.1666 from 656 to 486 nm, for an Abbe number of 8.5, which doesn't count, since the crystal absorbs at or near those wavelengths.", "Sunlight (AM1.5G) offers 9.5 mA/cm² above the band gap of 2.27 eV, of which a film 500 nm thick on a mirror, with no reflection at its front, absorbs 3.7 by direct transitions. With only the radiative loss of a perfect absorber with that gap, a film's efficiency would be 6.7%. That is as uncertain as the absorption near the edge.", "The shift exceeds the gap that it corrects, so the strength of the absorption near the edge is uncertain. Where that absorption is strong, the index is uncertain too, even at long wavelengths. In a magnet one shift for all transitions is crude, and those within an ion's own shell, which colour many such crystals, are missing. Its magnetic order, with its orbitals, has less symmetry than the given structure, and so adds to any difference between polarisations. Domains, or warmth, would average that part out. The 4f electrons of Pm are held in the core, so every transition from or to them is missing, and the real crystal can absorb light below these onsets.", "The order of its spins splits polarisations that the given structure makes alike, so the spread of the onsets is unsure, and the birefringence may owe something to that order.", "The remaining notes are on the crystal's structure and ground state.", "The crystal's relaxation began in space group R-3 with 10 atoms in the primitive cell, and ended within 0.03 Å of the higher symmetry of space group Fm-3m.", "Without a U, the gap in r²SCAN of a compound with moments on an open d shell can be several times too narrow."]}, "run_times": {"this_property": ["Our DFT code, HSE06 single point with band energies (20 atoms, 24 k-points, bands at 6 k-points, spin-polarised): 14 min on 32 vCPUs (Intel Xeon).", "Our DFT code, r²SCAN single point with independent-particle optics, 2 runs (20 atoms, 108 k-points, spin-polarised): 45 s (1 k-point for the optics, 67 empty bands) and 67 min (105 empty bands, k·p interpolation between the k-points) on 16 vCPUs (Intel Xeon).", "Together these used 25 vCPU-hours."]}}